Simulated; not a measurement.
{"formula": "MnIn2SnBr6", "space_group": "P2_1/c", "property": "electric field gradients and quadrupole couplings", "method": {"name": "r²SCAN+U+rVV10 (U = 1.7 eV on Mn)", "program": "dft", "known_error": "In our tests on 74 crystals, none a known magnet or with a U, 83 quadrupole couplings lay typically 10% from the measured ones, but small ones can be far off, and in four salts with nearly degenerate d orbitals Fe's Mössbauer splittings were mostly 1.6 to 3 times too large."}, "notes": ["The gradients are for atoms at rest. Vzz is the tensor's principal value of largest size. A coupling is the size of eQVzz/h, for the isotope's tabulated quadrupole moment Q (Stone, IAEA, INDC(NDS)-0833, 2021). A site's number counts its element's sites in the structure's order.", "Spin–orbit coupling is left out, which can move the gradients at and beside In and Sn. In our tests it moved some heavy elements' by next to nothing, and Bi's in Bi₂Se₃ by over half.", "The gradients are those of the magnetic state, whose order, uneven filling of the orbitals or slight distortion can give a site a gradient or an asymmetry that the structure's symmetry forbids. Where it makes a site's atoms differ, the largest is given. An NQR line leaves out the hyperfine field of that order, which would split it.", "The remaining notes are on the crystal's structure and ground state.", "In our tests on five chlorides and bromides, the gap in r²SCAN with a U was up to 1.5 eV too narrow.", "r²SCAN+U+rVV10 can choose the wrong magnetic order, or give one to a crystal that really has none."], "caution": "Some of these results are doubtful; see the notes after them.", "structure": {"cell": {"a": 7.178, "b": 7.99, "c": 12.886, "beta": 122.92}, "sites": [["Mn", "2a", 0, 0, 0], ["In", "4e", 0.2886, 0.0917, 0.7511], ["Sn", "2d", 0.5, 0, 0.5], ["Br", "4e", 0.1296, 0.0215, 0.2387], ["Br", "4e", 0.2105, 0.7035, 0.0483], ["Br", "4e", 0.3596, 0.1723, 0.0443]], "relaxed_in": "r²SCAN+U+rVV10 (U = 1.7 eV on Mn)", "starting_structure": "a calculated one from the Alexandria database"}, "values": {"sites": {"Mn": {"Vzz_1e21_V_per_m2": -0.44, "asymmetry": 0.63, "isotope": "55Mn", "quadrupole_coupling_size_MHz": 3.54, "highest_NQR_line_MHz": 0.996}, "In": {"Vzz_1e21_V_per_m2": -1.48, "asymmetry": 0.64, "isotope": "115In", "quadrupole_coupling_size_MHz": 27.6, "highest_NQR_line_MHz": 4.45}, "Sn": {"Vzz_1e21_V_per_m2": -1.47, "asymmetry": 0.96}, "Br1": {"Vzz_1e21_V_per_m2": 15.8, "asymmetry": 0.63, "Vzz_axis": "at 18° to its shortest bond (to Mn)", "isotope": "79Br", "quadrupole_coupling_size_MHz": 118, "highest_NQR_line_MHz": 62.7}, "Br2": {"Vzz_1e21_V_per_m2": 17.7, "asymmetry": 0.1, "Vzz_axis": "at 14° to its shortest bond (to Mn)", "isotope": "79Br", "quadrupole_coupling_size_MHz": 132, "highest_NQR_line_MHz": 66.0}, "Br3": {"Vzz_1e21_V_per_m2": 17.2, "asymmetry": 0.17, "Vzz_axis": "at 25° to its shortest bond (to Mn)", "isotope": "79Br", "quadrupole_coupling_size_MHz": 128, "highest_NQR_line_MHz": 64.4}}}, "ground_state": {"method": "r²SCAN+U+rVV10", "program": "dft", "energy_above_hull_meV_per_atom": 42, "magnetic_order": "antiferromagnetic"}, "notes_on_the_results": {"notes": ["By Löwdin's projections, Br1's p orbital along the axis of Vzz holds 1.73 electrons, and the two across it 1.85 each on average; Br2's p orbital along the axis of Vzz holds 1.73 electrons, and the two across it 1.86 each on average; Br3's p orbital along the axis of Vzz holds 1.73 electrons, and the two across it 1.85 each on average. These counts move charge from anions to cations, so they compare only between sites with like neighbours, and to about 0.03 electron. In our tests an imbalance of under 0.2 electron followed the gradient poorly.", "Where the asymmetry is near 1, Vzz's sign and axis say little."]}, "run_times": {"this_property": ["r²SCAN+U+rVV10 single point with electric field gradients (40 atoms, 36 k-points, spin-polarised): 3.3 min on 16 vCPUs (Intel Xeon).", "r²SCAN+U+rVV10 single point (40 atoms, 36 k-points, spin-polarised): 3.1 min on 16 vCPUs (Intel Xeon).", "Together these used 1.7 vCPU-hours."]}}